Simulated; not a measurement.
{"formula": "BaZn2In2", "space_group": "I4/mmm", "property": "relaxed structure and formation energy", "method": {"name": "r²SCAN", "program": "dft", "known_error": "On alloys and other crystals with few anions or none in our tests, it missed measured formation enthalpies by 0.05 eV per atom and volumes by 1.5% on average. Its competing phases and elements may have used any of our builds. Put on one zero, their energies agreed within 0.13 meV per atom in nine of ten, but about one magnetic run in fifty ended in another state."}, "notes": ["A learned potential took the relaxation's first steps, and DFT finished it. No distortion of lower symmetry was looked for, except any that an order of spins or orbitals brings, so the crystal may be unstable against one.", "The hull is built from a list of measured and predicted phases of these elements, in the same method. Most of those were relaxed by a learned potential and then loosely by DFT, which in a few left the potential's cell as it was.", "The states at the Fermi level are averaged over about 0.1 eV.", "The formation energy is relative to bcc Ba, hcp Zn and tetragonal In.", "Our list of phases has no other structure of this formula, so none was compared."], "values": {"formation_energy_eV_per_atom": -0.41, "energy_above_hull_meV_per_atom": 35, "cohesive_energy_eV_per_atom": 2.37, "band_gap_eV": 0.0, "states_at_fermi_level_per_eV_per_atom": 0.43, "unenhanced_sommerfeld_coefficient_mJ_per_K2_per_mol_of_atoms": 1.0, "density_g_per_cm3": 6.56, "volume_Å3_per_atom": 25.21, "magnetic_order": "none", "dimensions_of_bonding": 3, "is_polar": false, "nearest_neighbours_Å": {"Zn–Zn": 2.56, "Zn–In": 2.85, "Ba–Zn": 3.52}, "neighbours": {"Ba": "8 Zn at 3.52 Å and 8 In at 3.74 Å", "Zn": "1 Zn at 2.56 Å, 4 In at 2.85 Å and 4 Ba at 3.52 Å", "In": "4 Zn at 2.85 Å, 4 In at 3.28 Å and 4 Ba at 3.74 Å [distorted cuboctahedron]"}, "lowest_mixture_of_other_formulas": [{"formula": "BaZn13", "space_group": "Fm-3c", "share_of_atoms": 0.373, "formation_energy_eV_per_atom": -0.216, "structure_is_from": "the Materials Project"}, {"formula": "BaIn2", "space_group": "Imma", "share_of_atoms": 0.36, "formation_energy_eV_per_atom": -0.655, "structure_is_from": "the Materials Project"}, {"formula": "BaZnIn3", "space_group": "I4mm", "share_of_atoms": 0.267, "formation_energy_eV_per_atom": -0.479, "structure_is_from": "the Materials Project"}], "energy_above_that_mixture_meV_per_atom": 35}, "structure": {"cell": {"a": 4.634, "c": 11.739}, "sites": [["Ba", "2a", 0, 0, 0], ["Zn", "4e", 0, 0, 0.3909], ["In", "4d", 0, 0.5, 0.25]], "relaxed_in": "r²SCAN", "before_relaxation": {"source": "a calculated one from the Open Quantum Materials Database", "space_group": "I4/mmm", "cell": {"a": 4.684, "c": 11.825}, "sites": [["Ba", "2a", 0, 0, 0], ["Zn", "4e", 0, 0, 0.391], ["In", "4d", 0, 0.5, 0.25]]}}, "notes_on_the_results": {"notes": ["The relaxed crystal is itself among the listed phases, one from OQMD.", "No lower state came from starting with parallel spins."]}, "run_times": {"relaxation_and_ground_state": ["The learned potential PET-MAD, first guess at the structure, which DFT may not use (5 atoms): 10 s on 4 vCPUs (AMD EPYC).", "r²SCAN single point, 5 runs (5 atoms): from 6 s (75 k-points, spin-polarised) to 10 s (864 k-points) on 4 vCPUs (AMD EPYC), summing to 39 s.", "r²SCAN relaxation (5 atoms, 288 k-points, 4 steps): 13 s on 4 vCPUs (AMD EPYC).", "r²SCAN relaxation (5 atoms, 864 k-points, 5 steps): 10 s on 16 vCPUs (AMD EPYC).", "r²SCAN single point with band energies (5 atoms, 400 k-points, bands at 153 k-points): 13 s on 4 vCPUs (AMD EPYC).", "Together these used 7.7 vCPU-minutes."]}}